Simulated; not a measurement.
{"fragment": "CH3NH", "formula": "CH4N", "face": "θ-CuAl₂(001)", "about": "Part of a network of reactions for the thermal atomic layer deposition of CuAl2 on itself. The slab was cut from the crystal at rev-vdW-DF2's lattice (a = 6.044, c = 4.870 Å), and is 7.1 Å thick, with its lowest 55% of atoms held and Al outermost. In rev-vdW-DF2 it had the lowest surface energy of 29 endings of 9 low-index faces that aren't polar, each in its smallest cell, at chemical potentials midway between those of the film's equilibria with its two neighbouring solids. In rev-vdW-DF2's tests of this slab with Cl, CO and an adatom, a finer k-mesh than the energies' moved an energy of adsorption by up to 0.07 eV (5.8%), a wider cell (where the site was the same) by 0.02 eV (1.8%), and more held layers by 0.10 eV (8.0%), where the percentages are of those energies' mean size. The film is taken to be this form of the crystal, though it may grow in another, or be amorphous.", "method": "Plane-wave PAW DFT. rev-vdW-DF2 made the structures and vibrations, from starts that learned potentials proposed, and r²SCAN+rVV10, optB88-vdW and RPBE are single points on those structures. optB88-vdW is close kin to rev-vdW-DF2, so their agreement shows little, and RPBE has no dispersion, so it binds large fragments too weakly. A star marks what is adsorbed. Each fragment is alone in its cell on a clean face, where a film that grows is crowded and rough. Energies are electronic, with no zero-point energy unless they say so. The slab is Al64Cu24, with its lowest 48 atoms held, in a cell of 1.46 nm² by 25 Å, with a dipole correction. Its k-mesh is 3×3 for structures and 3×3 for energies, which are extrapolated from a Gaussian smearing of 0.2 eV. Each energy had a search for lower electronic states. rev-vdW-DF2's also tested for a magnet, and the other methods have spin only where it found one. Free molecules and solids were relaxed in rev-vdW-DF2 too, in cells and meshes of their own, and each method has one cutoff for them and the slab. Atoms count as bonded within 1.22 times the sum of their covalent radii plus 0.1 Å, and hollows of different stacking aren't told apart. Wavenumbers are with the slab held still, so by the reduced mass the stretch of a bond to one of its atoms is too low, by up to about half where that atom is much the lighter.", "search": "The learned potential PET-MAD relaxed 40 starts, which were made by docking it at random sites. It then tried 16 changes to the lowest. Another learned potential relaxed 96 more starts. DFT relaxed 3 of the proposed structures.", "known_errors": ["Against 9 binding energies of H, O and small molecules on Ru, Rh and Ir, derived from measurements, the mean absolute error was 0.33 eV (29% of the mean size) in rev-vdW-DF2, 0.49 (43%) in r²SCAN+rVV10, 0.33 (29%) in optB88-vdW and 0.29 (25%) in RPBE. In rev-vdW-DF2, all of them were too strong. RPBE's error is mostly that of NH₃ and two alkanes, which it binds too weakly or not at all. In rev-vdW-DF2, 7 differences between them of over 0.2 eV (0.61 on average) were 25% off, and 100% had the right sign. So rev-vdW-DF2 missed our pass mark (0.2 eV and 25%, with differences under 50% off and 85% right in sign). Trends between faces are barely tested. No measured case had a halogen, a precursor or a large ligand, or was on Mo or a compound.", "A random 75 early fragments were searched again, about three times as hard and from another seed. In rev-vdW-DF2 that found a state over 0.1 eV lower (3% of a mean formation energy) in 6 of them, by at most 0.8 eV. The larger ones among them had had about 50 to 65 starts on PET-MAD, where later ones have 112."], "first_starts_that_became_something_else_on_PET-MAD": {"CH2NH* + H*": 1}, "formation_energy_eV": {"reaction": "CH4(g) + NH3(g) → CH3NH* + 1.5 H2(g)", "rev-vdW-DF2": -0.27, "r²SCAN+rVV10": -0.38, "optB88-vdW": -0.33, "RPBE": 0.41, "range": "0.79 eV, 227% of their mean size (0.11 eV without RPBE)", "signs": "differ, but only by RPBE's"}, "in_rev-vdW-DF2": {"bonded": "N to 2 Al", "bonds_to_the_slab_Å": {"N5–Al(s)": [1.99, 1.99]}, "own_bonds_Å": {"C1–H2": 1.1, "C1–H3": 1.1, "C1–H4": 1.1, "C1–N5": 1.49, "N5–H6": 1.03}, "bader_charge_e": -0.91, "bader_charges_e": {"C1": 0.3, "H2": 0.01, "H3": 0.01, "H4": -0.0, "N5": -1.57, "H6": 0.34}, "work_function_eV": {"clean": 4.06, "with_it": 3.69}, "largest_move_of_a_slab_atom_Å": 0.27, "wavenumbers_cm-1": "112 118 136 267 359 390 808 985 1018 1107 1302 1397 1425 1450 2915 2979 2999 3266", "poses_and_their_eV_above_it_on_the_structures_mesh": [["N to 2 Al", 0.0], ["N to 2 Al", 0.22]], "structure_Å": "C1 0.00 0.00 2.51; H2 -0.75 0.49 3.14; H3 0.55 -0.74 3.11; H4 0.72 0.77 2.18; N5 -0.64 -0.64 1.33; H6 -1.32 -1.33 1.67; Al(s) 0.46 -1.60 -0.02; Al(s) -1.61 0.46 -0.02"}, "run_times": ["a search for a fragment's poses with the learned potential PET-MAD (94 atoms): 224 s on 16 vCPUs (AMD EPYC).", "relaxations with a learned potential, and not DFT (94 atoms): 5 s on one shared H100.", "rev-vdW-DF2 relaxation of a slab, 4 runs (88 to 94 atoms): 45 to 207 s each on 16 vCPUs (AMD EPYC).", "rev-vdW-DF2 single point on a slab, with a search for lower electronic states, 3 runs (88 to 94 atoms): 29 to 336 s each on 16 vCPUs (AMD EPYC).", "r²SCAN+rVV10 single point on a slab, with a search for lower electronic states, 2 runs (88 to 94 atoms): 112 to 182 s each on 16 vCPUs (AMD EPYC).", "optB88-vdW single point on a slab, with a search for lower electronic states, 2 runs (88 to 94 atoms): 32 to 48 s each on 16 vCPUs (AMD EPYC).", "RPBE single point on a slab, with a search for lower electronic states, 2 runs (88 to 94 atoms): 34 to 55 s each on 16 vCPUs (AMD EPYC).", "rev-vdW-DF2 force constants of an adsorbate by finite differences in the DFT code (94 atoms): 1,098 s on 16 vCPUs (AMD EPYC)."]}